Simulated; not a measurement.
{"case": "Bi in place of Si at the interface of NiSi(101) on Si(111)", "method": "The results below are calculated by density functional theory, and not measured. Each follows the name of its functional. The learned potential PET-MAD relaxed 248 starting structures. From its lowest, undistorted sites and displacements of the best, r²SCAN in our DFT code (PAW, 500 eV, Gaussian smearing of 0.1 eV) relaxed 31 to 0.02 eV/Å on a shifted 3×3 k-mesh, and gave the listed sites' values on 6×6. The slab has a dipole correction. Its two ends are held, at the distance that PET-MAD's relaxation or else the clean cell gave, unless r²SCAN's stress across it was over 0.3 GPa and so reset that. HSE06, also in our DFT code, ran on the whole cell at r²SCAN's structures. Its value is its difference from r²SCAN on 4×4, added to r²SCAN's. Taking that on 3×3 instead moves the energies and shifts that are given by up to 0.02 eV. For 5 of HSE06's sites our DFT code warned that a state with a gap or unpaired electrons might lie lower, which wasn't pursued. Band edges are the bulk crystal's in the same functional, placed in the cell by the potential at its atoms. For the lower density, only each region's lowest site, and any undistorted rival of a distorted one, were relaxed again by r²SCAN in a wider cell, with spin where they had it and values on 3×3. The meshes leave a change of under about 0.03 eV between the densities unresolved. A site has spin only where a moment is given. Nothing has spin–orbit coupling.", "check_against_measurements": "This method failed its check against measurements: r²SCAN missed 14 segregation and partition energies at silicides and germanides by 0.46 eV (root mean square), against 0.28 eV for guessing zero, though nearly all of those rest on one study each and about half weren't at equilibrium. Its shifts at the lowest site missed 22 measured changes in the effective barrier, mostly at unknown densities of dopant, by 0.26 eV, against 0.29 eV for guessing no change, and had the right sign for only 11 of the 15 that were 0.1 eV or more. No measurement tested the segregation energy from the semiconductor's interior, which site is lowest, the barriers themselves, or any value in HSE06 or at the lower density.", "numerical_checks": "In 24 cases at contacts, r²SCAN single points in VASP came within 0.08 eV of our DFT code's for one segregation energy each and any shift, and a finer k-mesh moved those by up to 0.04 eV. A longer search found no lower site for that energy but for a form of Se in Si that only a dense sheet can take. A slab thinner by a fifth moved four dopants' energies at one contact by up to 0.07 eV from the semiconductor's interior and 0.13 eV from the metal's.", "limits": "This is one ordered interface at 0 K, with one dopant atom in each cell. It has no steps, dislocations, vacancies, clusters or second phases, which can dominate a real sample, and nothing tests whether so much of the dopant would dissolve.", "interface": "Calculated figures here are r²SCAN's, unless another method is named. NiSi (MnP type, space group Pnma, with a = 5.11, b = 3.35 and c = 5.57 Å before straining) is laid with its (101) face on Si(111), and its [1 0 −1] direction along the semiconductor's [1 0 −1]. The semiconductor has r²SCAN's own lattice, and the contact is strained to fit it, by +1.9% along that direction and −0.4% across it. That leaves it under a mean tension of 2.4 GPa, which a relaxed film lacks. That stress lowers a dopant's energy inside the contact by about 0.08 eV for each 5 Å³ that it adds, and does the opposite for one that shrinks the crystal. This orientation was picked because it fits a small cell, and needn't be the one in which a real film grows. The Si ends in a plane of 4 Si. The next plane has 4 Si, and the one over it 4 Ni and 2 Si. At the interface, 3 Si lie off the contact's own sites, and are counted with it. The bonds from the semiconductor to the contact, up to 1.2 times the sum of the covalent radii, are 4 Si–Si of 2.31 to 2.40 Å. The slab has 29 Å of the semiconductor under 15 Å of the contact. The contact's far face is held on the strained crystal's sites, and is bare. Hydrogen closes every bond of the semiconductor's far face. The learned potential PET-MAD searched over where each crystal ends and how the two lie, with single atoms of Ni and Si added or removed, and r²SCAN relaxed 10 of its lowest structures. The lowest of those was taken. Short anneals with that potential then found no lower arrangement of the same atoms. The search may have missed a lower structure, and kept only abrupt ones, so any mixing or further reaction of the two crystals is left out. The structure wasn't compared with a measured one.", "definitions": "The segregation energy is that of the cell with Bi on the lowest site found at the interface, less that with it on the lowest found in one side's interior, both in place of Si. It is negative where the dopant prefers the interface, which reaches from about 4.6 Å under the boundary to 3.5 Å over it. The boundary is the height at which Si, below, meets NiSi. The energies in sites count from that lowest site at the interface. Every cell is neutral and has one dopant, so in an interior too the dopants form a sheet. Its carriers can pass to the other side, 1 to 2 nm away, so that reference isn't a bulk crystal's at a set Fermi level. The shift is the doped cell's barrier for electrons less the clean cell's, from the electrostatic potential at the deep atoms of each side, so that it includes any band bending in the first 1 to 2 nm. The barrier for holes changes by as much the other way. A barrier lies between the Fermi level and a band edge of bulk Si, and is negative where the Fermi level is in that band. Bi was also tried in place of Ni or as an interstitial, with DFT only where the potential put that near the lowest. Sites that replace different atoms are compared at the chemical potentials that the crystals Si and NiSi set.", "warnings": ["Some of these results are doubtful; see the notes after them."], "dopant_density_in_1e14_per_cm2": 1.95, "segregation_energy_eV": {"from the interior of Si": {"r2SCAN": -1.02, "HSE06": -1.12}, "from the interior of NiSi": {"r2SCAN": -1.85, "HSE06": -1.67}}, "electron_barrier_shift_eV": {"r2SCAN": -0.01, "HSE06": 0.03}, "lowest_site_at_the_interface": {"relaxed_in": "r2SCAN", "place": "the first atomic layer of NiSi", "sort": "in place of Si", "height_over_the_boundary_A": 0.9, "neighbours": "4 Si at 2.64 to 3.07 Å and 3 Ni at 2.67 to 3.13 Å", "replaces_atom": 81, "moved_off_that_site_A": 0.7}, "partition_energy_eV": {"inside NiSi less inside Si": {"r2SCAN": 0.83, "HSE06": 0.54}}, "barriers_eV": {"r2SCAN": {"clean": {"for electrons": 0.39, "for holes": 0.39}, "doped": {"for electrons": 0.38, "for holes": 0.4}}, "HSE06": {"clean": {"for electrons": 0.52, "for holes": 0.64}, "doped": {"for electrons": 0.55, "for holes": 0.61}}}, "at_a_lower_density_in_r2SCAN": {"dopant_density_in_1e14_per_cm2": 0.97, "segregation_energy_eV": {"from the interior of Si": -0.99, "from the interior of NiSi": -1.9}, "electron_barrier_shift_eV": 0.0, "neighbours_at_the_interface": "4 Si at 2.62 to 3.12 Å and 3 Ni at 2.69 to 3.21 Å"}, "sites": [{"relaxed_in": "r2SCAN", "place": "the interior of Si", "sort": "in place of Si", "height_over_the_boundary_A": -14.5, "neighbours": "4 Si at 2.63 to 2.65 Å", "replaces_atom": 36, "counts_as_the_interface": false, "energy_eV": {"r2SCAN": 1.02, "HSE06": 1.12}, "raises_the_upper_ends_levels_against_the_lowers_by_eV": {"r2SCAN": 0.42}}, {"relaxed_in": "r2SCAN", "place": "the sixth atomic layer of Si", "sort": "in place of Si", "height_over_the_boundary_A": -8.2, "neighbours": "4 Si at 2.63 to 2.65 Å", "replaces_atom": 58, "counts_as_the_interface": false, "energy_eV": {"r2SCAN": 0.94}, "raises_the_upper_ends_levels_against_the_lowers_by_eV": {"r2SCAN": 0.38}}, {"relaxed_in": "r2SCAN", "place": "the third atomic layer of Si", "sort": "in place of Si", "height_over_the_boundary_A": -4.1, "neighbours": "4 Si at 2.64 to 2.72 Å", "replaces_atom": 79, "counts_as_the_interface": true, "energy_eV": {"r2SCAN": 0.73, "HSE06": 0.79}, "electron_barrier_shift_eV": {"r2SCAN": -0.35, "HSE06": -0.45}}, {"relaxed_in": "r2SCAN", "place": "the first atomic layer of Si", "sort": "in place of Si", "height_over_the_boundary_A": -1.1, "neighbours": "4 Si at 2.63 to 2.69 Å", "replaces_atom": 113, "counts_as_the_interface": true, "energy_eV": {"r2SCAN": 0.48}, "electron_barrier_shift_eV": {"r2SCAN": -0.34}}, {"relaxed_in": "r2SCAN", "place": "the first atomic layer of Si", "sort": "in place of Si", "height_over_the_boundary_A": -0.7, "neighbours": "4 Si at 2.66 to 2.87 Å", "replaces_atom": 85, "moved_off_that_site_A": 0.6, "largest_move_of_another_atom_A": 1.1, "counts_as_the_interface": true, "energy_eV": {"r2SCAN": 0.28}, "electron_barrier_shift_eV": {"r2SCAN": 0.0}}, {"relaxed_in": "r2SCAN", "place": "the first atomic layer of NiSi", "sort": "in place of Si", "height_over_the_boundary_A": 0.7, "neighbours": "1 Ni at 2.48 Å and 2 Si at 2.58 to 2.69 Å", "replaces_atom": 86, "moved_off_that_site_A": 0.5, "counts_as_the_interface": true, "energy_eV": {"r2SCAN": 0.2}, "electron_barrier_shift_eV": {"r2SCAN": 0.06}}, {"relaxed_in": "r2SCAN", "place": "the first atomic layer of NiSi", "sort": "in place of Si", "height_over_the_boundary_A": 0.9, "neighbours": "2 Ni at 2.58 to 2.60 Å and 2 Si at 2.61 to 2.76 Å", "replaces_atom": 77, "largest_move_of_another_atom_A": 1.0, "counts_as_the_interface": true, "energy_eV": {"r2SCAN": 0.12}, "electron_barrier_shift_eV": {"r2SCAN": -0.06}}, {"relaxed_in": "r2SCAN", "place": "the first atomic layer of NiSi", "sort": "in place of Si", "height_over_the_boundary_A": 0.9, "neighbours": "4 Si at 2.64 to 3.07 Å and 3 Ni at 2.67 to 3.13 Å", "replaces_atom": 81, "moved_off_that_site_A": 0.7, "counts_as_the_interface": true, "energy_eV": {"r2SCAN": 0.0, "HSE06": 0.0}, "electron_barrier_shift_eV": {"r2SCAN": -0.01, "HSE06": 0.03}}, {"relaxed_in": "r2SCAN", "place": "the first atomic layer of NiSi", "sort": "in place of Si", "height_over_the_boundary_A": 0.9, "neighbours": "4 Si at 2.64 to 3.01 Å and 3 Ni at 2.67 to 3.03 Å", "replaces_atom": 81, "moved_off_that_site_A": 0.6, "counts_as_the_interface": true, "energy_eV": {"r2SCAN": 0.03, "HSE06": 0.04}, "electron_barrier_shift_eV": {"r2SCAN": -0.02, "HSE06": 0.01}}, {"relaxed_in": "r2SCAN", "place": "the interior of NiSi", "sort": "in place of Si", "height_over_the_boundary_A": 7.8, "neighbours": "6 Ni at 2.50 to 2.60 Å and 2 Si at 2.87 Å", "replaces_atom": 99, "counts_as_the_interface": false, "energy_eV": {"r2SCAN": 1.87}}, {"relaxed_in": "r2SCAN", "place": "the interior of NiSi", "sort": "in place of Si", "height_over_the_boundary_A": 8.4, "neighbours": "6 Ni at 2.49 to 2.62 Å and 2 Si at 2.86 Å", "replaces_atom": 117, "counts_as_the_interface": false, "energy_eV": {"r2SCAN": 1.85, "HSE06": 1.67}}], "change_in_an_electrons_potential_energy": {"about": "In r²SCAN, with the dopant on that lowest site: the median over the other atoms in slices of 4 Å, against the deep atoms of Si.", "height_over_the_boundary_A": [-30, -27, -23, -18, -14, -10, -6, -2, 2, 6, 10, 14, 16], "eV": [0.0, 0.0, 0.0, 0.0, 0.0, 0.0, -0.01, -0.02, 0.09, 0.02, 0.01, 0.01, 0.02]}, "structures": {"about": "Cartesian positions in Å, both relaxed in r²SCAN. The doped one has the lowest site at the interface, and began from PET-MAD's relaxed structure. Atoms count from 1.", "cell": [[0.0, 6.6678, 0.0], [-7.6993, 0.0, 0.0], [0.0, 0.0, 60.8106]], "boundary_z": 38.18, "held_atoms": [1, 2, 8, 9, 15, 16, 22, 23, 29, 30, 31, 32, 126, 127, 128, 129, 130, 131, 132, 133, 145, 146, 147, 148, 149, 150, 151, 152], "clean": ["Si -5.764 3.333 7.995", "Si -3.839 4.444 8.755", "Si -3.841 4.445 11.110", "Si -1.916 5.556 11.897", "Si -1.918 5.556 14.254", "Si -7.692 6.667 15.041", "Si -7.694 6.668 17.399", "Si -7.689 6.666 7.995", "Si -5.764 1.110 8.755", "Si -5.766 1.111 11.110", "Si -3.841 2.222 11.897", "Si -3.843 2.222 14.254", "Si -1.918 3.333 15.040", "Si -1.919 3.334 17.398", "Si -1.914 3.333 7.995", "Si -7.689 4.444 8.755", "Si -7.691 4.445 11.110", "Si -5.766 5.556 11.897", "Si -5.767 5.556 14.254", "Si -3.843 6.667 15.041", "Si -3.844 6.668 17.399", "Si -3.839 6.666 7.995", "Si -1.914 1.110 8.755", "Si -1.916 1.111 11.110", "Si -7.691 2.222 11.897", "Si -7.692 2.222 14.254", "Si -5.768 3.333 15.040", "Si -5.769 3.334 17.398", "H -5.764 3.333 6.500", "H -7.689 6.666 6.500", "H -1.914 3.333 6.500", "H -3.839 6.666 6.500", "Si -5.769 1.111 18.185", "Si -5.771 1.112 20.543", "Si -3.846 2.223 21.330", "Si -3.848 2.224 23.688", "Si -1.924 3.335 24.477", "Si -1.927 3.335 26.836", "Si -7.701 4.447 27.620", "Si -7.705 4.447 29.979", "Si -5.787 5.563 30.772", "Si -7.694 4.445 18.184", "Si -7.695 4.445 20.542", "Si -5.770 5.556 21.327", "Si -5.771 5.556 23.684", "Si -3.848 6.668 24.470", "Si -3.850 6.668 26.827", "Si -1.921 1.106 27.607", "Si -1.919 1.102 29.961", "Si -7.706 2.220 30.753", "Si -1.919 1.111 18.186", "Si -1.921 1.112 20.544", "Si -7.696 2.223 21.331", "Si -7.697 2.224 23.690", "Si -5.772 3.335 24.477", "Si -5.774 3.337 26.837", "Si -3.850 4.451 27.625", "Si -3.853 4.455 29.987", "Si -1.925 5.557 30.784", "Si -3.844 4.445 18.184", "Si -3.845 4.445 20.541", "Si -1.921 5.556 21.329", "Si -1.922 5.557 23.686", "Si -7.695 6.667 24.469", "Si -7.695 6.666 26.825", "Si -5.773 1.112 27.617", "Si -5.773 1.114 29.975", "Si -3.835 2.222 30.738", "Si -5.798 5.563 33.134", "Si -3.870 0.010 33.894", "Si -3.900 0.019 36.244", "Si -2.466 1.166 39.442", "Si -7.708 2.221 33.108", "Si -5.756 3.308 33.832", "Si -5.720 3.309 36.163", "Si -3.847 4.466 37.010", "Si -4.459 4.518 39.267", "Si -1.931 5.559 33.153", "Si -0.018 0.022 33.955", "Si -0.022 0.046 36.338", "Si -5.736 1.171 39.537", "Si -3.822 2.220 33.085", "Si -1.918 3.331 33.937", "Si -1.917 3.329 36.315", "Si -7.625 4.435 36.931", "Si -6.796 4.504 39.088", "Ni -0.251 4.511 40.892", "Ni -4.119 6.390 40.586", "Ni -2.935 6.154 42.953", "Ni -6.649 4.504 42.990", "Si -1.287 4.507 42.937", "Si -6.411 6.209 41.332", "Si -1.841 6.068 40.905", "Si -4.433 4.504 42.044", "Ni -4.482 4.506 44.382", "Ni -0.663 6.203 44.421", "Si -2.921 6.168 45.222", "Si -6.087 6.167 44.586", "Si -0.969 4.506 45.960", "Ni -0.275 1.161 40.704", "Ni -4.120 2.625 40.572", "Ni -2.932 2.857 42.950", "Ni -6.735 1.175 43.041", "Si -1.319 1.171 42.796", "Si -6.422 2.802 41.316", "Si -1.830 2.938 40.898", "Si -4.513 1.179 42.290", "Ni -4.459 1.173 44.488", "Ni -0.663 2.810 44.419", "Si -2.919 2.846 45.221", "Si -6.087 2.845 44.589", "Si -0.984 1.173 45.986", "Si -5.783 1.142 37.133", "Si -2.011 1.109 37.122", "Ni -7.106 6.168 46.731", "Ni -3.223 4.506 46.779", "Si -5.490 4.506 46.557", "Ni -0.964 4.506 48.223", "Ni -4.854 6.166 48.154", "Ni -3.620 6.172 50.486", "Ni -7.413 4.506 50.539", "Si -1.994 4.506 50.356", "Si -7.100 6.171 48.990", "Si -2.577 6.169 48.375", "Si -5.177 4.506 49.728", "Ni -5.131 4.506 51.980", "Ni -1.325 6.173 51.924", "Ni -0.077 6.173 54.255", "Ni -3.883 4.506 54.311", "Si -6.162 4.506 54.104", "Si -3.571 6.173 52.748", "Si -6.744 6.173 52.130", "Si -1.636 4.506 53.486", "Ni -7.107 2.845 46.732", "Ni -3.230 1.173 46.799", "Si -5.508 1.172 46.588", "Ni -0.968 1.173 48.227", "Ni -4.854 2.846 48.154", "Ni -3.620 2.840 50.486", "Ni -7.413 1.172 50.532", "Si -1.996 1.172 50.365", "Si -7.100 2.842 48.990", "Si -2.577 2.843 48.376", "Si -5.171 1.172 49.724", "Ni -5.131 1.172 51.980", "Ni -1.325 2.839 51.924", "Ni -0.077 2.839 54.255", "Ni -3.883 1.172 54.311", "Si -6.162 1.172 54.104", "Si -3.571 2.839 52.748", "Si -6.744 2.839 52.130", "Si -1.636 1.172 53.486"], "doped": ["Si -5.764 3.333 7.730", "Si -3.839 4.444 8.489", "Si -3.845 4.447 10.844", "Si -1.921 5.558 11.632", "Si -1.925 5.560 13.989", "Si -7.700 6.672 14.775", "Si -7.705 6.674 17.133", "Si -7.689 6.666 7.730", "Si -5.764 1.110 8.489", "Si -5.770 1.113 10.844", "Si -3.845 2.224 11.631", "Si -3.850 2.227 13.989", "Si -1.926 3.338 14.775", "Si -1.931 3.340 17.133", "Si -1.914 3.333 7.730", "Si -7.689 4.444 8.489", "Si -7.695 4.447 10.844", "Si -5.770 5.558 11.631", "Si -5.775 5.560 13.989", "Si -3.851 6.672 14.775", "Si -3.856 6.674 17.133", "Si -3.839 6.666 7.730", "Si -1.914 1.110 8.489", "Si -1.920 1.113 10.844", "Si -7.695 2.224 11.632", "Si -7.700 2.227 13.989", "Si -5.776 3.338 14.775", "Si -5.780 3.340 17.133", "H -5.764 3.333 6.235", "H -7.689 6.666 6.235", "H -1.914 3.333 6.235", "H -3.839 6.666 6.235", "Si -5.781 1.118 17.920", "Si -5.786 1.121 20.278", "Si -3.861 2.231 21.064", "Si -3.866 2.233 23.422", "Si -1.943 3.345 24.212", "Si -1.949 3.347 26.571", "Si -7.721 4.458 27.352", "Si -7.726 4.459 29.709", "Si -5.813 5.591 30.499", "Si -7.706 4.451 17.919", "Si -7.711 4.454 20.277", "Si -5.786 5.565 21.062", "Si -5.790 5.568 23.419", "Si -3.868 6.679 24.209", "Si -3.873 6.681 26.567", "Si -1.945 1.120 27.348", "Si -1.946 1.117 29.703", "Si -7.735 2.238 30.502", "Si -1.931 1.117 17.919", "Si -1.936 1.120 20.277", "Si -7.712 2.231 21.064", "Si -7.717 2.234 23.423", "Si -5.792 3.346 24.205", "Si -5.797 3.349 26.562", "Si -3.877 4.459 27.357", "Si -3.886 4.463 29.717", "Si -1.953 5.559 30.494", "Si -3.856 4.451 17.919", "Si -3.860 4.454 20.277", "Si -1.937 5.565 21.065", "Si -1.941 5.568 23.424", "Si -7.715 6.678 24.207", "Si -7.717 6.680 26.565", "Si -5.797 1.130 27.354", "Si -5.800 1.140 29.713", "Si -3.859 2.235 30.492", "Si -5.827 5.609 32.859", "Si -3.868 0.010 33.631", "Si -3.847 -0.032 35.991", "Si -2.514 1.156 39.401", "Si -7.745 2.244 32.864", "Si -5.786 3.365 33.544", "Si -5.763 3.388 35.862", "Si -3.892 4.447 36.873", "Si -4.518 4.551 39.172", "Si -1.964 5.546 32.851", "Si -0.084 0.027 33.666", "Si -0.133 0.009 36.048", "Bi -6.074 1.538 39.038", "Si -3.847 2.237 32.848", "Si -1.952 3.344 33.722", "Si -1.949 3.339 36.124", "Si -7.660 4.442 36.774", "Si -6.857 4.244 38.953", "Ni -0.234 4.523 40.870", "Ni -4.095 6.326 40.581", "Ni -2.933 6.137 42.982", "Ni -6.682 4.556 43.037", "Si -1.288 4.504 42.921", "Si -6.378 6.185 41.335", "Si -1.879 6.029 40.896", "Si -4.437 4.510 42.040", "Ni -4.484 4.502 44.386", "Ni -0.666 6.197 44.423", "Si -2.918 6.161 45.233", "Si -6.077 6.180 44.613", "Si -0.961 4.499 45.965", "Ni -0.383 1.091 40.742", "Ni -4.111 2.680 40.578", "Ni -2.932 2.858 42.953", "Ni -6.748 1.136 43.036", "Si -1.351 1.160 42.824", "Si -6.454 2.848 41.528", "Si -1.827 2.934 40.872", "Si -4.499 1.157 42.246", "Ni -4.454 1.173 44.469", "Ni -0.657 2.808 44.415", "Si -2.921 2.849 45.218", "Si -6.084 2.835 44.581", "Si -0.979 1.175 45.982", "Si -5.813 1.121 36.449", "Si -2.046 1.133 37.000", "Ni -7.106 6.168 46.734", "Ni -3.217 4.503 46.788", "Si -5.486 4.504 46.554", "Ni -0.955 4.505 48.228", "Ni -4.849 6.166 48.156", "Ni -3.617 6.173 50.484", "Ni -7.408 4.506 50.541", "Si -1.990 4.506 50.361", "Si -7.098 6.174 48.993", "Si -2.571 6.169 48.377", "Si -5.173 4.505 49.729", "Ni -5.131 4.506 51.980", "Ni -1.325 6.173 51.924", "Ni -0.077 6.173 54.255", "Ni -3.883 4.506 54.311", "Si -6.162 4.506 54.104", "Si -3.571 6.173 52.748", "Si -6.744 6.173 52.130", "Si -1.636 4.506 53.486", "Ni -7.103 2.841 46.732", "Ni -3.223 1.172 46.796", "Si -5.500 1.171 46.586", "Ni -0.965 1.173 48.225", "Ni -4.851 2.845 48.153", "Ni -3.618 2.839 50.485", "Ni -7.411 1.172 50.536", "Si -1.993 1.172 50.364", "Si -7.097 2.839 48.992", "Si -2.572 2.843 48.381", "Si -5.168 1.171 49.726", "Ni -5.131 1.172 51.980", "Ni -1.325 2.839 51.924", "Ni -0.077 2.839 54.255", "Ni -3.883 1.172 54.311", "Si -6.162 1.172 54.104", "Si -3.571 2.839 52.748", "Si -6.744 2.839 52.130", "Si -1.636 1.172 53.486"]}, "notes_on_the_results": {"warnings": ["On some of the other sites r²SCAN's Fermi level reaches a band edge, which limits their shifts."]}, "run_times": ["r²SCAN relaxation in our DFT code, 45 runs (152 to 304 atoms): 160 to 654 s each on 16 vCPUs (AMD EPYC, Intel Xeon).", "search of the dopant's sites with the learned potential PET-MAD (152 atoms): 483 s on 16 vCPUs (Intel Xeon).", "r²SCAN single point in our DFT code, 33 runs (2 to 304 atoms): 3 to 751 s each on 16 vCPUs (AMD EPYC, Intel Xeon).", "HSE06 single point in our DFT code, 12 runs (152 atoms): 244 to 582 s each on 32 vCPUs (AMD EPYC).", "r²SCAN band edges of a bulk crystal in our DFT code, 2 runs (2 atoms): 5 s each on 16 vCPUs (AMD EPYC).", "HSE06 band edges of a bulk crystal in our DFT code (2 atoms): 7 s on 16 vCPUs (AMD EPYC)."]}